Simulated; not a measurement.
{"material": "amorphous La₂Ti₂O₇ on InGaAs₂", "family": "amorphous insulators on silicon, germanium and other cubic channels", "design": {"channel": "InGaAs2", "host": "Ti", "guest": "La", "share": 0.5, "nitrogen": 0}, "what": "one periodic stack of amorphous La₂Ti₂O₇ and InGaAs₂(001), with two interfaces", "formula": "Ga24In24La24Ti24As40O96", "method": "A stack is periodic, with two abrupt interfaces on InGaAs₂(001), and has no native oxide, interlayer, hydrogen or fixed charge. Both of the channel's faces end in Ga and In. The insulator has just enough extra anions to take the electrons of the faces' cut bonds. The channel is an unstrained, ordered cell of eight atoms, and not a random alloy. The insulator was melted and quenched between the faces by the learned potential PET-MAD, with every mass set to 25 u, under restraints that keep the channel whole, its back bonds free of anions, the anions apart and the film unpolarised. Then r²SCAN relaxed it for up to about eight steps at one k-point, with the channel's inner planes held, and lined up the two sides by the potentials at their atoms. The insulator's edges are medians over 6 cells of the glass alone, which PET-MAD quenched and r²SCAN relaxed. They are from PBE0 with 1/ε∞ of exact exchange, in one snapshot of PET-MAD's zero-point and 300 K vibrations. The channel's edges are HSE06's at r²SCAN's lattice, with the valence edge raised as spin–orbit coupling raises r²SCAN's. The code is our DFT code, but for the channel's lattice and spin–orbit shift and the glass's ε∞, which are VASP's.", "check_against_measurements": {"summary": "This method failed its check, against internal photoemission from one group on 12 channels and photoemission from seven groups on silicon. Between channels, a change in the insulator's conduction edge over the channel's valence edge was 0.68 eV off (root mean square), where 0.5 was allowed and predicting no change gives 0.70. A change of insulator was 0.69 eV off for electrons, against 0.64, and 0.87 for holes, against 0.92. Without silica, both were about twice as far off as predicting no change. Against internal photoemission, the conduction edges of insulators other than silica lay 0.5 eV too low on silicon, on average, and 0.5 eV too high on germanium. Barriers for holes were 0.7 eV too high on average, and Al₂O₃'s and HfO₂'s on silicon 0.9 to 2.3 eV too high. Nine of the alloy channels weren't compared, SiGe among them. The channel's gap, which the barrier for electrons subtracts, is unchecked, as are the density, the permittivity and the bonds.", "properties": {}}, "caveats": ["The potential feels no long-range field, and it sets where the ions near the interface end up, and so the interface's dipole. Melting eight pairs again in r²SCAN moved their mean barriers by up to 0.7 eV, and the standard errors leave that out.", "A stack has a gap if r²SCAN gives it over 0.3 eV at its one k-point. The others are averaged in, and the mean is unsound if they are the majority.", "By our own rule, a cell is partly crystallised if its cations' strongest Bragg peak is over half a perfect crystal's. Glassy ones have 0.15 to 0.4 of it, and some lie between.", "The hybrid's gaps of these glasses can miss those of real films by about 2 eV either way. Silica's is 9.9 eV against a measured 8.9 (Afanas'ev and Stesmans, 2000)."], "this_stack": {"electron_barrier_ev": 2.093, "hole_barrier_ev": 2.474, "r2scan_gap_at_one_k_point_ev": 1.549}, "mean_of_all_stacks": {"electron_barrier_ev": 2.13, "hole_barrier_ev": 2.436, "percent_with_a_gap": 100.0}, "partly_crystallised": false, "strongest_bragg_peak_of_the_cations": 0.187, "mean_atom_of_the_channel_faces": {"bonds_to_insulator_anions": 2.25, "bonds_to_insulator_cations": 0.25, "bonds_along_the_face": 0.0, "share_with_under_four_bonds": 0.0}, "largest_force_left_ev_angstrom": 0.218, "quench_ps": 14.1, "structure_from_learned_potential": {"lattice_angstrom": [[11.782, 0.0, 0.0], [0.0, 11.782, 0.0], [0.0, 0.0, 31.667]], "sites_fractional": [["Ga", 0.0215, 0.0047, 0.4682], ["In", 0.2923, 0.2977, 0.465], ["Ga", 0.9773, 0.5132, 0.4457], ["In", 0.2873, 0.7688, 0.4597], ["Ga", 0.4728, 0.9934, 0.4675], ["In", 0.7872, 0.2802, 0.4675], ["Ga", 0.5017, 0.5006, 0.4631], ["In", 0.6978, 0.7192, 0.4814], ["As", 0.12, 0.3784, 0.4178], ["As", 0.3821, 0.1342, 0.4193], ["As", 0.1198, 0.8712, 0.4197], ["As", 0.3991, 0.6276, 0.4145], ["As", 0.6215, 0.3685, 0.4203], ["As", 0.8985, 0.1293, 0.4228], ["As", 0.6113, 0.8728, 0.4258], ["As", 0.8578, 0.653, 0.4162], ["Ga", 0.0054, 0.2517, 0.3718], ["In", 0.249, 0.0033, 0.3727], ["Ga", 0.998, 0.7529, 0.3717], ["In", 0.2531, 0.5042, 0.3711], ["Ga", 0.5044, 0.2498, 0.3722], ["In", 0.7521, 0.0005, 0.3762], ["Ga", 0.5085, 0.757, 0.3709], ["In", 0.7478, 0.5005, 0.3719], ["As", 0.1151, 0.125, 0.3255], ["As", 0.385, 0.375, 0.3255], ["As", 0.1151, 0.625, 0.3255], ["As", 0.385, 0.875, 0.3255], ["As", 0.6151, 0.125, 0.3255], ["As", 0.885, 0.375, 0.3255], ["As", 0.6151, 0.625, 0.3255], ["As", 0.885, 0.875, 0.3255], ["Ga", 0.0, 0.0, 0.279], ["In", 0.25, 0.25, 0.279], ["Ga", 0.0, 0.5, 0.279], ["In", 0.25, 0.75, 0.279], ["Ga", 0.5, 0.0, 0.279], ["In", 0.75, 0.25, 0.279], ["Ga", 0.5, 0.5, 0.279], ["In", 0.75, 0.75, 0.279], ["As", 0.1151, 0.375, 0.2325], ["As", 0.385, 0.125, 0.2325], ["As", 0.1151, 0.875, 0.2325], ["As", 0.385, 0.625, 0.2325], ["As", 0.6151, 0.375, 0.2325], ["As", 0.885, 0.125, 0.2325], ["As", 0.6151, 0.875, 0.2325], ["As", 0.885, 0.625, 0.2325], ["Ga", 0.0, 0.25, 0.186], ["In", 0.25, 0.0, 0.186], ["Ga", 0.0, 0.75, 0.186], ["In", 0.25, 0.5, 0.186], ["Ga", 0.5, 0.25, 0.186], ["In", 0.75, 0.0, 0.186], ["Ga", 0.5, 0.75, 0.186], ["In", 0.75, 0.5, 0.186], ["As", 0.1151, 0.125, 0.1395], ["As", 0.385, 0.375, 0.1395], ["As", 0.1151, 0.625, 0.1395], ["As", 0.385, 0.875, 0.1395], ["As", 0.6151, 0.125, 0.1395], ["As", 0.885, 0.375, 0.1395], ["As", 0.6151, 0.625, 0.1395], ["As", 0.885, 0.875, 0.1395], ["Ga", 0.9962, 0.9983, 0.0902], ["In", 0.2642, 0.2367, 0.096], ["Ga", 0.0003, 0.4971, 0.0959], ["In", 0.2477, 0.7536, 0.0905], ["Ga", 0.5077, 0.9928, 0.094], ["In", 0.7554, 0.2493, 0.0904], ["Ga", 0.5068, 0.4944, 0.0946], ["In", 0.7559, 0.7488, 0.0911], ["As", 0.1388, 0.382, 0.0568], ["As", 0.3931, 0.112, 0.0474], ["As", 0.1082, 0.8689, 0.0375], ["As", 0.3984, 0.6253, 0.0503], ["As", 0.6134, 0.3737, 0.0453], ["As", 0.8899, 0.1246, 0.0408], ["As", 0.629, 0.8863, 0.0429], ["As", 0.8787, 0.6038, 0.0464], ["Ga", 0.043, 0.2501, 0.0117], ["In", 0.2403, 0.0182, 0.9973], ["Ga", 0.0258, 0.6862, 0.0013], ["In", 0.2804, 0.4877, 0.0055], ["Ga", 0.4958, 0.2456, 0.9983], ["In", 0.7155, 0.0396, 0.9865], ["Ga", 0.5209, 0.7373, 0.005], ["In", 0.7184, 0.5112, 0.9923], ["La", 0.2812, 0.7677, 0.9169], ["O", 0.8821, 0.4546, 0.5716], ["O", 0.8004, 0.8021, 0.9137], ["O", 0.5809, 0.0013, 0.9367], ["O", 0.3664, 0.8164, 0.6178], ["Ti", 0.28, 0.2652, 0.9461], ["O", 0.8854, 0.4239, 0.4821], ["O", 0.3499, 0.6188, 0.6858], ["O", 0.2789, 0.6654, 0.5146], ["O", 0.7471, 0.2499, 0.5312], ["O", 0.0863, 0.7749, 0.7868], ["La", 0.5999, 0.7574, 0.9081], ["La", 0.5029, 0.9616, 0.6361], ["O", 0.5449, 0.083, 0.5081], ["O", 0.1768, 0.097, 0.7308], ["O", 0.255, 0.2424, 0.5271], ["O", 0.8307, 0.5558, 0.7638], ["O", 0.6858, 0.598, 0.8745], ["Ti", 0.7194, 0.7729, 0.5787], ["O", 0.3443, 0.3334, 0.644], ["Ti", 0.5904, 0.1849, 0.9097], ["O", 0.108, 0.6929, 0.8789], ["O", 0.2391, 0.1947, 0.8116], ["O", 0.8353, 0.7876, 0.7607], ["O", 0.2607, 0.2456, 0.8909], ["O", 0.6119, 0.5669, 0.4977], ["O", 0.7181, 0.1755, 0.8831], ["Ti", 0.8719, 0.9317, 0.9014], ["O", 0.0801, 0.7761, 0.5185], ["O", 0.0485, 0.8664, 0.5866], ["La", 0.5659, 0.6225, 0.657], ["Ti", 0.939, 0.8261, 0.5374], ["O", 0.546, 0.3264, 0.8898], ["O", 0.6282, 0.2092, 0.7467], ["Ti", 0.1457, 0.6363, 0.5358], ["O", 0.8354, 0.7166, 0.5286], ["O", 0.0067, 0.548, 0.815], ["O", 0.6282, 0.6548, 0.9738], ["O", 0.4639, 0.0317, 0.773], ["O", 0.0453, 0.2897, 0.7835], ["O", 0.6433, 0.7902, 0.8211], ["La", 0.4174, 0.858, 0.8104], ["O", 0.9775, 0.8868, 0.6607], ["O", 0.8941, 0.4248, 0.6625], ["O", 0.6018, 0.7366, 0.7177], ["Ti", 0.8252, 0.5473, 0.6326], ["La", 0.7599, 0.8444, 0.6953], ["O", 0.1692, 0.7484, 0.6714], ["La", 0.1196, 0.3923, 0.8423], ["O", 0.2245, 0.8744, 0.8481], ["O", 0.2324, 0.4121, 0.7649], ["O", 0.5423, 0.4776, 0.8246], ["La", 0.8672, 0.2761, 0.9167], ["O", 0.2828, 0.9729, 0.9346], ["La", 0.2289, 0.6859, 0.7406], ["O", 0.9569, 0.6129, 0.9537], ["O", 0.7863, 0.1853, 0.6577], ["La", 0.6637, 0.4287, 0.5552], ["O", 0.9022, 0.9377, 0.4999], ["O", 0.9738, 0.3587, 0.9761], ["Ti", 0.9481, 0.657, 0.7796], ["O", 0.0027, 0.4458, 0.9], ["La", 0.7469, 0.0455, 0.5399], ["O", 0.8687, 0.2616, 0.7322], ["Ti", 0.0779, 0.8083, 0.846], ["O", 0.1735, 0.6936, 0.5934], ["O", 0.1385, 0.3094, 0.7018], ["Ti", 0.6071, 0.061, 0.7481], ["O", 0.128, 0.4845, 0.5585], ["O", 0.4116, 0.1622, 0.9499], ["O", 0.7133, 0.9859, 0.7791], ["O", 0.1448, 0.0531, 0.5959], ["O", 0.6362, 0.2027, 0.9685], ["La", 0.0633, 0.9367, 0.7419], ["O", 0.3855, 0.3539, 0.9813], ["Ti", 0.0506, 0.7611, 0.6337], ["La", 0.3697, 0.4114, 0.7077], ["O", 0.3883, 0.5781, 0.6058], ["O", 0.8814, 0.0193, 0.7265], ["O", 0.0111, 0.1217, 0.6583], ["Ti", 0.494, 0.147, 0.5586], ["Ti", 0.1885, 0.2565, 0.7576], ["O", 0.64, 0.8301, 0.536], ["La", 0.8877, 0.6127, 0.8836], ["O", 0.7085, 0.6178, 0.5913], ["O", 0.1158, 0.0519, 0.5114], ["Ti", 0.2999, 0.6843, 0.6323], ["O", 0.4414, 0.8833, 0.8817], ["La", 0.318, 0.4032, 0.5756], ["O", 0.0447, 0.5636, 0.4955], ["La", 0.1491, 0.0759, 0.8637], ["Ti", 0.1268, 0.1825, 0.5484], ["Ti", 0.8902, 0.1446, 0.6958], ["O", 0.4739, 0.1108, 0.8735], ["O", 0.1549, 0.6083, 0.9803], ["O", 0.5626, 0.4811, 0.7135], ["O", 0.7643, 0.621, 0.6751], ["Ti", 0.7753, 0.8602, 0.8099], ["O", 0.8181, 0.9739, 0.8495], ["O", 0.4974, 0.301, 0.5638], ["La", 0.6455, 0.6124, 0.77], ["O", 0.3811, 0.062, 0.5822], ["La", 0.9944, 0.4288, 0.73], ["O", 0.6435, 0.8122, 0.6292], ["O", 0.0122, 0.2818, 0.5309], ["O", 0.1635, 0.181, 0.9767], ["O", 0.4381, 0.7863, 0.9595], ["La", 0.701, 0.3425, 0.6955], ["O", 0.92, 0.0937, 0.5798], ["O", 0.621, 0.9956, 0.6964], ["O", 0.947, 0.654, 0.6245], ["O", 0.6885, 0.4305, 0.6283], ["O", 0.9945, 0.2068, 0.8659], ["O", 0.1307, 0.2698, 0.5985], ["O", 0.3662, 0.0392, 0.6828], ["La", 0.2461, 0.9079, 0.5572], ["O", 0.3143, 0.4475, 0.8459], ["O", 0.3498, 0.2233, 0.7383], ["O", 0.0255, 0.9164, 0.8892], ["Ti", 0.4372, 0.0093, 0.9169], ["O", 0.0295, 0.0246, 0.8044], ["O", 0.4222, 0.6567, 0.8796], ["O", 0.8343, 0.8847, 0.5821], ["O", 0.7836, 0.3886, 0.8532], ["La", 0.4136, 0.2709, 0.8318], ["La", 0.9211, 0.2805, 0.6083], ["O", 0.6072, 0.0876, 0.5907], ["O", 0.038, 0.6231, 0.7325], ["O", 0.1982, 0.4108, 0.948], ["La", 0.8843, 0.1512, 0.8068], ["Ti", 0.663, 0.4436, 0.8774], ["O", 0.2835, 0.8995, 0.7527], ["Ti", 0.054, 0.4791, 0.9524], ["O", 0.3597, 0.9065, 0.4931], ["O", 0.3908, 0.6582, 0.7903], ["Ti", 0.4135, 0.5596, 0.836], ["Ti", 0.3318, 0.052, 0.7366], ["O", 0.3922, 0.4225, 0.4926], ["O", 0.738, 0.4359, 0.9323], ["Ti", 0.0006, 0.0034, 0.6141], ["La", 0.2206, 0.179, 0.6548], ["O", 0.9075, 0.7608, 0.8336], ["Ti", 0.9901, 0.4387, 0.5307], ["O", 0.8452, 0.042, 0.9405]]}, "structure_after_r2scan": {"lattice_angstrom": [[11.782, 0.0, 0.0], [0.0, 11.782, 0.0], [0.0, 0.0, 31.667]], "sites_fractional": [["Ga", 0.0133, 0.9946, 0.4691], ["In", 0.2842, 0.2931, 0.4651], ["Ga", 0.9679, 0.5091, 0.4451], ["In", 0.2836, 0.765, 0.458], ["Ga", 0.4653, 0.9889, 0.4656], ["In", 0.787, 0.2704, 0.469], ["Ga", 0.4943, 0.4943, 0.4612], ["In", 0.6886, 0.7114, 0.4793], ["As", 0.1139, 0.3763, 0.418], ["As", 0.3777, 0.133, 0.4185], ["As", 0.1139, 0.8656, 0.4197], ["As", 0.3956, 0.6247, 0.4132], ["As", 0.6193, 0.3608, 0.4209], ["As", 0.8971, 0.124, 0.4225], ["As", 0.6064, 0.8694, 0.4249], ["As", 0.853, 0.6515, 0.4153], ["Ga", 0.0031, 0.2495, 0.3717], ["In", 0.2447, 0.9994, 0.3733], ["Ga", 0.9949, 0.7489, 0.3712], ["In", 0.2487, 0.4999, 0.3712], ["Ga", 0.5018, 0.2476, 0.3721], ["In", 0.7493, 0.9976, 0.3765], ["Ga", 0.5063, 0.7548, 0.3702], ["In", 0.7437, 0.4959, 0.3725], ["As", 0.1151, 0.125, 0.3255], ["As", 0.385, 0.375, 0.3255], ["As", 0.1151, 0.625, 0.3255], ["As", 0.385, 0.875, 0.3255], ["As", 0.6151, 0.125, 0.3255], ["As", 0.885, 0.375, 0.3255], ["As", 0.6151, 0.625, 0.3255], ["As", 0.885, 0.875, 0.3255], ["Ga", 0.0, 0.0, 0.279], ["In", 0.25, 0.25, 0.279], ["Ga", 0.0, 0.5, 0.279], ["In", 0.25, 0.75, 0.279], ["Ga", 0.5, 0.0, 0.279], ["In", 0.75, 0.25, 0.279], ["Ga", 0.5, 0.5, 0.279], ["In", 0.75, 0.75, 0.279], ["As", 0.1151, 0.375, 0.2325], ["As", 0.385, 0.125, 0.2325], ["As", 0.1151, 0.875, 0.2325], ["As", 0.385, 0.625, 0.2325], ["As", 0.6151, 0.375, 0.2325], ["As", 0.885, 0.125, 0.2325], ["As", 0.6151, 0.875, 0.2325], ["As", 0.885, 0.625, 0.2325], ["Ga", 0.0, 0.25, 0.186], ["In", 0.25, 0.0, 0.186], ["Ga", 0.0, 0.75, 0.186], ["In", 0.25, 0.5, 0.186], ["Ga", 0.5, 0.25, 0.186], ["In", 0.75, 0.0, 0.186], ["Ga", 0.5, 0.75, 0.186], ["In", 0.75, 0.5, 0.186], ["As", 0.1151, 0.125, 0.1395], ["As", 0.385, 0.375, 0.1395], ["As", 0.1151, 0.625, 0.1395], ["As", 0.385, 0.875, 0.1395], ["As", 0.6151, 0.125, 0.1395], ["As", 0.885, 0.375, 0.1395], ["As", 0.6151, 0.625, 0.1395], ["As", 0.885, 0.875, 0.1395], ["Ga", 0.9934, 0.9994, 0.0899], ["In", 0.2606, 0.2404, 0.0954], ["Ga", 0.9965, 0.5, 0.096], ["In", 0.2437, 0.7566, 0.0907], ["Ga", 0.5029, 0.9968, 0.0931], ["In", 0.7525, 0.2514, 0.0898], ["Ga", 0.5047, 0.4953, 0.0941], ["In", 0.7501, 0.7546, 0.0912], ["As", 0.1316, 0.3841, 0.0568], ["As", 0.3876, 0.1155, 0.046], ["As", 0.1023, 0.8692, 0.0379], ["As", 0.3903, 0.6247, 0.0512], ["As", 0.6079, 0.3746, 0.0438], ["As", 0.8816, 0.1218, 0.0405], ["As", 0.6199, 0.8877, 0.0423], ["As", 0.8697, 0.6058, 0.0481], ["Ga", 0.0308, 0.2519, 0.013], ["In", 0.2301, 0.0225, 0.9976], ["Ga", 0.0154, 0.6876, 0.0026], ["In", 0.2693, 0.4919, 0.0048], ["Ga", 0.484, 0.2501, 0.9949], ["In", 0.6986, 0.0423, 0.9855], ["Ga", 0.5059, 0.7396, 0.0048], ["In", 0.71, 0.5203, 0.9923], ["La", 0.2612, 0.774, 0.9164], ["O", 0.8787, 0.45, 0.5701], ["O", 0.7831, 0.804, 0.9172], ["O", 0.5636, 0.0045, 0.936], ["O", 0.3489, 0.8042, 0.6168], ["Ti", 0.2613, 0.268, 0.9457], ["O", 0.8789, 0.4174, 0.4809], ["O", 0.3316, 0.6128, 0.6844], ["O", 0.2689, 0.6718, 0.5141], ["O", 0.7431, 0.2397, 0.5325], ["O", 0.0597, 0.7723, 0.7863], ["La", 0.5804, 0.7654, 0.9079], ["La", 0.484, 0.9503, 0.6345], ["O", 0.5401, 0.0755, 0.5062], ["O", 0.1548, 0.0935, 0.7297], ["O", 0.2428, 0.2348, 0.5259], ["O", 0.8164, 0.542, 0.7623], ["O", 0.665, 0.6044, 0.8759], ["Ti", 0.7004, 0.7567, 0.5759], ["O", 0.3306, 0.3262, 0.6442], ["Ti", 0.5793, 0.1822, 0.9056], ["O", 0.0867, 0.6949, 0.8804], ["O", 0.2419, 0.1545, 0.8082], ["O", 0.8047, 0.7713, 0.7598], ["O", 0.235, 0.2487, 0.8895], ["O", 0.6029, 0.5612, 0.4959], ["O", 0.7056, 0.176, 0.877], ["Ti", 0.8508, 0.933, 0.902], ["O", 0.0645, 0.769, 0.5176], ["O", 0.0285, 0.8618, 0.585], ["La", 0.5403, 0.6165, 0.6555], ["Ti", 0.9231, 0.8162, 0.5366], ["O", 0.5336, 0.327, 0.8905], ["O", 0.6119, 0.1981, 0.7408], ["Ti", 0.1358, 0.6314, 0.5336], ["O", 0.8213, 0.7042, 0.5272], ["O", 0.9793, 0.5492, 0.8207], ["O", 0.613, 0.6586, 0.9735], ["O", 0.4502, 0.0123, 0.7662], ["O", 0.0455, 0.2917, 0.7855], ["O", 0.6184, 0.7881, 0.8193], ["La", 0.393, 0.8575, 0.8106], ["O", 0.9699, 0.8832, 0.6599], ["O", 0.886, 0.4118, 0.6604], ["O", 0.5846, 0.7277, 0.7142], ["Ti", 0.8081, 0.5314, 0.6305], ["La", 0.7471, 0.8297, 0.6906], ["O", 0.1474, 0.7341, 0.6691], ["La", 0.098, 0.4035, 0.8443], ["O", 0.1999, 0.8744, 0.8479], ["O", 0.2639, 0.3725, 0.7792], ["O", 0.5186, 0.481, 0.8264], ["La", 0.8465, 0.2792, 0.918], ["O", 0.2637, 0.9774, 0.9345], ["La", 0.2119, 0.6927, 0.7383], ["O", 0.9404, 0.6112, 0.9567], ["O", 0.7625, 0.1795, 0.6581], ["La", 0.6477, 0.4174, 0.5514], ["O", 0.889, 0.9279, 0.4986], ["O", 0.9578, 0.3583, 0.9778], ["Ti", 0.9274, 0.6471, 0.7802], ["O", 0.9824, 0.4457, 0.9023], ["La", 0.7324, 0.0289, 0.5383], ["O", 0.8526, 0.2467, 0.7347], ["Ti", 0.0551, 0.8067, 0.8458], ["O", 0.1514, 0.6855, 0.5917], ["O", 0.146, 0.325, 0.7082], ["Ti", 0.5929, 0.0498, 0.7439], ["O", 0.1237, 0.4772, 0.5556], ["O", 0.3921, 0.1668, 0.949], ["O", 0.6993, 0.9879, 0.7792], ["O", 0.1349, 0.0473, 0.5977], ["O", 0.6238, 0.2053, 0.9648], ["La", 0.0405, 0.9377, 0.7429], ["O", 0.3711, 0.3573, 0.9797], ["Ti", 0.0313, 0.7545, 0.6314], ["La", 0.3513, 0.4015, 0.7096], ["O", 0.368, 0.5681, 0.6044], ["O", 0.8546, 0.9992, 0.7196], ["O", 0.9893, 0.1252, 0.6581], ["Ti", 0.4831, 0.1352, 0.5566], ["Ti", 0.1824, 0.2424, 0.7621], ["O", 0.6231, 0.8172, 0.5333], ["La", 0.8663, 0.6148, 0.8862], ["O", 0.6894, 0.6, 0.5902], ["O", 0.1056, 0.0391, 0.5131], ["Ti", 0.2789, 0.674, 0.6306], ["O", 0.4198, 0.8921, 0.8816], ["La", 0.3046, 0.3904, 0.576], ["O", 0.0355, 0.5578, 0.4946], ["La", 0.1235, 0.0766, 0.8616], ["Ti", 0.1143, 0.1776, 0.5487], ["Ti", 0.8661, 0.1342, 0.6952], ["O", 0.4591, 0.115, 0.8726], ["O", 0.1417, 0.61, 0.9804], ["O", 0.5434, 0.4735, 0.7126], ["O", 0.7375, 0.5879, 0.6748], ["Ti", 0.7513, 0.8547, 0.8084], ["O", 0.7898, 0.9662, 0.8506], ["O", 0.4857, 0.2897, 0.5626], ["La", 0.6308, 0.6092, 0.7667], ["O", 0.3694, 0.0485, 0.5779], ["La", 0.976, 0.4153, 0.7277], ["O", 0.624, 0.7972, 0.6265], ["O", 0.9988, 0.2705, 0.5284], ["O", 0.1508, 0.184, 0.9777], ["O", 0.4199, 0.7892, 0.9602], ["La", 0.6864, 0.3414, 0.6948], ["O", 0.9041, 0.0777, 0.5797], ["O", 0.6087, 0.9787, 0.6932], ["O", 0.9168, 0.6555, 0.6264], ["O", 0.6934, 0.3993, 0.6218], ["O", 0.968, 0.207, 0.8666], ["O", 0.118, 0.2649, 0.597], ["O", 0.3374, 0.0202, 0.6786], ["La", 0.231, 0.9019, 0.5545], ["O", 0.2889, 0.467, 0.8543], ["O", 0.3368, 0.203, 0.7298], ["O", 0.0028, 0.9175, 0.8883], ["Ti", 0.4183, 0.0152, 0.9167], ["O", 0.9963, 0.0258, 0.804], ["O", 0.4052, 0.6741, 0.8766], ["O", 0.8113, 0.8696, 0.5802], ["O", 0.7639, 0.3955, 0.8537], ["La", 0.3842, 0.2842, 0.8359], ["La", 0.8828, 0.267, 0.6041], ["O", 0.5936, 0.074, 0.5892], ["O", 0.0302, 0.6026, 0.7378], ["O", 0.1812, 0.4114, 0.9488], ["La", 0.8455, 0.147, 0.8109], ["Ti", 0.6438, 0.4497, 0.8778], ["O", 0.2573, 0.8915, 0.7522], ["Ti", 0.0368, 0.4794, 0.954], ["O", 0.3511, 0.9045, 0.4909], ["O", 0.3651, 0.659, 0.7892], ["Ti", 0.3919, 0.5676, 0.8364], ["Ti", 0.3141, 0.0427, 0.7332], ["O", 0.3854, 0.4181, 0.4914], ["O", 0.7243, 0.4434, 0.9325], ["Ti", 0.9936, 0.9998, 0.6151], ["La", 0.2021, 0.1797, 0.6573], ["O", 0.8818, 0.7582, 0.8332], ["Ti", 0.9852, 0.4296, 0.53], ["O", 0.8264, 0.0491, 0.9394]]}, "definitions": "The barrier for holes is the channel's valence edge less the insulator's, and that for electrons is the insulator's conduction edge less the channel's. By our own rule, the glass's valence edge passes over one filled level for every 20 anions, which in oxides usually puts it 0.2 to 0.7 eV under the highest, and with nitrogen can put it further. Its conduction edge passes over up to as many empty levels that are spread over fewer than ten atoms.", "run_times": ["r²SCAN and HSE06 on the channel's crystal in our DFT code (8 atoms): 279 s on 16 vCPUs (AMD EPYC).", "melt, quench and vibrations of the glass with PET-MAD, 6 runs (99 atoms): 1,944 to 2,293 s each on 4 vCPUs (AMD EPYC).", "r²SCAN relaxation of the glass in our DFT code, 6 runs (99 atoms): 175 to 718 s each on 16 vCPUs (AMD EPYC, Intel Xeon).", "levels of the glass in our DFT code, once with HSE06 and twice with dielectric-dependent PBE0, 6 runs (99 atoms): 275 to 429 s each on 16 vCPUs (AMD EPYC, Intel Xeon).", "melt and quench of the insulator on the channel with PET-MAD, 10 runs (232 atoms): 532 to 1,101 s each on 16 vCPUs (AMD EPYC, Intel Xeon).", "r²SCAN relaxation of the stack in our DFT code, 10 runs (232 atoms): 402 to 1,232 s each on 16 vCPUs (AMD EPYC, Intel Xeon)."]}